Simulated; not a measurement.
{"formula": "BaO", "space_group": "Fm-3m", "property": "the optical frequencies, with the atoms that move in each", "method": {"name": "lattice dynamics at Γ, starting from the crystal as relaxed in vdW-DF3-opt2", "program": "VASP 6.6.1", "run_in": "vdW-DF3-opt2", "as_run": ["VASP calculated the vibrations at Γ from displacements in vdW-DF3-opt2, for the relaxed crystal."], "in_general": "The harmonic frequencies at the zone centre of the primitive cell are calculated in the ground state's own method and magnetic order, for a metal or an insulator. They leave out the longitudinal shift, anharmonicity and the rest of the zone, so they can't show that a crystal is stable. Against 15 or more crystals' measurements, r²SCAN's and HSE06's highest frequency was typically 2 or 3% off, more if soft. Our DFT code gives the force constants, or VASP the forces on displaced atoms, from which our own scripts take them. The scripts impose the crystal's symmetry and the acoustic sum rule, and find the modes."}, "notes": ["VASP calculated the vibrations at Γ from displacements in vdW-DF3-opt2, for the relaxed crystal."], "structure": {"cell": {"a": 5.519}, "sites": [["Ba", "4a", 0, 0, 0], ["O", "4b", 0.5, 0.5, 0.5]], "relaxed_in": "vdW-DF3-opt2", "starting_structure": "a measured one from the Crystallography Open Database"}, "values": {"lowest_optical_vibration_at_Γ_in_cm⁻¹": 103, "highest_vibration_at_Γ_without_the_longitudinal_shift_in_cm⁻¹": 103}, "notes_on_the_results": {"notes": ["Optical vibrations at Γ in cm⁻¹: 103 (×3). Its kinetic energy is 90% O and 10% Ba. In a polar crystal these are the transverse frequencies.", "Each element's frequency in cm⁻¹, if one of its atoms moved in every primitive cell, all in step, with the other atoms held, as a root mean square over sites and directions: Ba 33 and O 97. That leaves out the forces between an atom and its own copies, the nearest 3.9 Å away, so an atom that moved alone could be far faster. The root mean square of all the frequencies at Γ, with the three acoustic ones as zero, is 73 cm⁻¹."]}, "run_times": {"this_calculation": ["VASP, vdW-DF3-opt2 forces in one displaced cell for Γ phonons, 2 runs (2 atoms, 7×7×7 k-mesh): 23 s each on 16 vCPUs (AMD EPYC)."]}}